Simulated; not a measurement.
{"formula": "RbScPuBr6", "space_group": "P-31c", "property": "relaxed structure and formation energy", "method": {"name": "r²SCAN+rVV10", "program": "dft", "known_error": "On compounds of Pa to Cm in our tests, with or without rVV10, it missed over 50 measured formation enthalpies by 0.07 to 0.08 eV per atom and 147 volumes by 2.2% on average."}, "notes": ["A learned potential took the relaxation's first steps, and DFT finished it. No distortion of lower symmetry was looked for, except any that an order of spins or orbitals brings, so the crystal may be unstable against one.", "The values with spin–orbit coupling rest on a further run, with no atom moved and the spins started along c. All the others leave it out. With Pa to Cm we haven't tested the coupling's effect on the formation energy against measurement, and it can differ much between functionals and between programs.", "The hull is built from a list of measured and predicted phases of these elements, in the same method. Most of those were relaxed by a learned potential and then loosely by DFT, which in a few left the potential's cell as it was.", "In our tests the cohesive energies of 22 transition metals missed by 0.4 eV per atom on average, and a compound carries its elements' errors in proportion.", "In our tests the cohesive energies of Th to Cm missed by up to 1 eV per atom.", "The density takes Pu's mass number as 244.", "Our list of phases has no other structure of this formula, so none was compared.", "A partly filled 5f shell has several states in r²SCAN, and a calculation can end in one that is up to 0.1 eV per atom above the lowest, with another gap and another ranking of the magnetic orders.", "The moments on plutonium are the spins alone, without the orbital moment, which opposes the spin and is usually as large or larger. The real moments on plutonium, and their order, may be quite different, or they may vanish. With five 5f electrons plutonium's real moment is about 1 μB at most, and with six it is zero, so a larger spin here doesn't mean a larger real moment.", "Plutonium has no stable isotope, so this crystal is radioactive.", "r²SCAN+rVV10 can choose the wrong magnetic order, or give one to a crystal that really has none."], "caution": "Some of these results are doubtful; see the notes after them.", "values": {"formation_energy_eV_per_atom": -1.916, "energy_above_hull_meV_per_atom": 33, "cohesive_energy_eV_per_atom": 3.88, "band_gap_eV": 0.38, "gap_is_direct": false, "least_direct_gap_eV": 0.43, "density_g_per_cm3": 4.27, "volume_Å3_per_atom": 36.91, "magnetic_order": "ferromagnetic", "kind_of_order_is_decided_in_this_method": false, "net_moment_μB_per_formula_unit": 6.0, "formation_energy_with_spin_orbit_eV_per_atom": -1.887, "band_gap_with_spin_orbit_eV": 0.33, "dimensions_of_bonding": 3, "is_polar": false, "nearest_neighbours_Å": {"Sc–Br": 2.7, "Pu–Br": 2.94, "Rb–Br": 3.35}, "neighbours": {"Rb": "6 Br at 3.35 Å [RbBr₆ octahedron]", "Sc": "6 Br at 2.70 Å [ScBr₆ octahedron, angles 88 to 96°]", "Pu": "6 Br at 2.94 Å [PuBr₆ octahedron, angles 79 to 96°]", "Br": "1 Sc at 2.70 Å, 1 Pu at 2.94 Å and 1 Rb at 3.35 Å"}, "lowest_mixture_of_other_formulas": [{"formula": "Rb3Sc2Br9", "space_group": "P6_3/mmc", "share_of_atoms": 0.518, "formation_energy_eV_per_atom": -2.017, "structure_is_from": "the Materials Project"}, {"formula": "Pu2Br5", "space_group": "P2_1/m", "share_of_atoms": 0.389, "formation_energy_eV_per_atom": -1.935, "structure_is_by_analogy": true}, {"formula": "Sc2Br3", "space_group": "C2/m", "share_of_atoms": 0.093, "formation_energy_eV_per_atom": -1.622, "structure_is_from": "Alexandria"}], "energy_above_that_mixture_meV_per_atom": 33}, "structure": {"cell": {"a": 7.275, "c": 14.495}, "sites": [["Rb", "2b", 0, 0, 0], ["Sc", "2c", "1/3", "2/3", 0.25], ["Pu", "2d", "2/3", "1/3", 0.25], ["Br", "12i", 0.0259, 0.3806, 0.1389]], "relaxed_in": "r²SCAN+rVV10", "before_relaxation": {"source": "a calculated one from the Alexandria database", "space_group": "P-31c", "cell": {"a": 7.31, "c": 15.408}, "sites": [["Rb", "2b", 0, 0, 0], ["Sc", "2c", "1/3", "2/3", 0.25], ["Pu", "2d", "2/3", "1/3", 0.25], ["Br", "12i", 0.026, 0.3779, 0.1457]]}}, "notes_on_the_results": {"notes": ["Through its 6 Br, Sc shares edges with 3 Pu. Through its 6 Br, Pu shares edges with 3 Sc. That count leaves out Rb.", "The formation energy is relative to bcc Rb, hcp Sc (ferromagnetic in r²SCAN+rVV10, unlike the real metal; the moments lower that metal by about 40 meV per Sc atom), distorted δ-Pu (not its usual form, antiferromagnetic in r²SCAN+rVV10, unlike the real metal) and solid Br₂.", "The magnetic order is undecided, since the lowest states are too close to rank with confidence.", "A distortion to a lower symmetry strains the crystal by up to 2.1% and shifts atoms by up to 0.08 Å, which is averaged out in the structure that is given. Before that averaging, Pu has 6 Br (2 at 2.92, 2 at 2.93 and 2 at 2.97 Å).", "The band gap is indirect, from Γ to a point near k = (0.55, −0.27, 0.47). Both edges of the gap belong to the majority spin. The least direct gap within one spin lies at a point near k = (0.47, −0.23, 0.49). r²SCAN puts the filled 5f levels of plutonium too high and the empty ones too low, so the real gap may be much wider than r²SCAN's, as it was by 1.5 to 2 eV in our tests of three dioxides. Here k is in the reciprocal axes of the conventional cell.", "Spin–orbit coupling changes the gap by at most a third, and on average narrows the direct gaps by under a third of the least one, so the bands are taken not to be inverted by it."]}, "run_times": {"relaxation_and_ground_state": ["The learned potential PET-OMat, first guess at the structure, which DFT may not use (18 atoms): 7 s on 4 vCPUs (AMD EPYC).", "r²SCAN+rVV10 single point, 12 runs (spin-polarised): from 26 s to 6.5 min (both of those: 36 atoms, 16 k-points, light settings) on 16 vCPUs, summing to 33 min.", "r²SCAN+rVV10 relaxation, 10 runs (spin-polarised): from 60 s (18 atoms, 32 k-points, 2 steps) to 64 min (36 atoms, 40 k-points, 17 steps) on 16 vCPUs (Intel Xeon), summing to 3.2 h.", "r²SCAN+rVV10 single point with band energies, 3 runs (18 atoms, spin-polarised): from 1.9 min (24 k-points, bands at 16 k-points) to 5.0 min (60 k-points, bands at 132 k-points) on 16 vCPUs (Intel Xeon), summing to 11 min.", "r²SCAN+rVV10+SOC single point with band energies, 2 runs (18 atoms, 24 k-points): 7.8 min (bands at 16 k-points) and 40 min (with a search for the band edges over many further k-points) on 16 vCPUs (Intel Xeon).", "Together these used 75 vCPU-hours."]}}